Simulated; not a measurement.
{"formula": "CuAu6", "space_group": "P4/mmm", "property": "Bader charges", "method": {"name": "r²SCAN, with Bader's analysis of the density", "program": "our DFT code", "known_error": "In our tests on over 100 crystals, our DFT code's and VASP's mean charges of an element differed by 0.01 e in the median, and by about 0.3 e at most, in perchlorates, where our DFT code's match a calculation with all the electrons."}, "notes": ["Sites are numbered by element in the order of the structure's list, and are given only where an element's atoms differ by 0.05 e or more.", "A Bader charge is not an oxidation state: in a salt it's usually smaller, and in an alloy it also counts how the atoms share the space.", "Our own script averages the atoms' charges, and gives any maximum of the density on a bond between two like atoms of a non-metal or metalloid to those atoms.", "Electrons between the atoms, as in an electride, count as an atom's unless the density has a maximum there.", "The values leave out spin–orbit coupling."], "caution": "The crystal's structure or ground state is in some doubt; see the notes after the results.", "structure": {"cell": {"a": 3.97, "c": 8.023}, "sites": [["Cu", "1a", 0, 0, 0], ["Au", "1b", 0, 0, 0.5], ["Au", "1c", 0.5, 0.5, 0], ["Au", "4i", 0, 0.5, 0.2537]], "relaxed_in": "r²SCAN", "starting_structure": "a calculated one from the Alexandria database"}, "values": {"mean_charges_e": {"Cu": 0.45, "Au": -0.07}, "charges_of_unlike_sites_e": {"Au1": -0.04, "Au2": -0.12, "Au3": -0.07}, "mean_basin_volumes_Å3": {"Cu": 11.4, "Au": 19.2}}, "ground_state": {"method": "r²SCAN", "program": "our DFT code", "energy_above_hull_meV_per_atom": 64, "magnetic_order": "none"}, "notes_on_the_results": {"notes": ["The remaining notes are on the crystal's structure and ground state.", "Another structure of this formula, one from Alexandria in space group R-3m, lies 20 meV per atom below the crystal."]}, "run_times": {"this_property": ["Our DFT code, r²SCAN single point with Bader charges (7 atoms, 648 k-points): 25 s on 4 vCPUs (Intel Xeon)."]}}